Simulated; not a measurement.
{"material": "ZrO2 with Y on 6.25% of the cation sites and compensating vacancies on 1.56% of the O sites, with the dopants in quasi-random arrangement 2, stress-free", "series": ["ZrO2 with 2 Y on cation sites and 1 anion vacancy, in a cell of 32 formula units, stress-free: the dopants' arrangement changes", "ZrO2 with 2 X on cation sites and 1 anion vacancy, in a cell of 32 formula units, with the dopants in quasi-random arrangement 2, stress-free: the element X changes", "ZrO2 with 2n Y on cation sites and n anion vacancies, in a cell of 32 formula units, with the dopants in quasi-random arrangement 2, stress-free: the number n changes"], "method": "Plane-wave PAW DFT in our DFT code, with static nuclei, in a neutral periodic cell of 32 formula units, Zr30Y2O63. Structures were searched with the learned potential PET-MAD, which also proposed the steps, and relaxed on r²SCAN+rVV10's forces at the k-point (¼, ¼, ¼). Values in r²SCAN, PBEsol and LDA are each relaxed again in that functional, on its own lattice, and HSE06's are single points on the r²SCAN+rVV10 structures. Energies, gaps and charges are taken on four k-points that include Γ, after a search for lower electronic states, which also tries spin in the main method, and in the others if the gap is narrow. A gap is between the last filled and the first empty level there, a defect's included. The smooth cutoff is centred at 570 eV, or 510 eV in HSE06. The cell's edges are free and its angles held, but for the monoclinic phase's own. The polar phase's long axis is a, its polar and spacer layers alternate along b, and its polar axis is c. Space groups are those of the pure oxides. Each phase was tested for a plateau by relaxing its atoms further, towards 0.001 eV/Å, and then its cell if they moved, and any fall of over 0.5 meV per formula unit was kept. The cations are in one fixed quasi-random arrangement. Coordinations are Hoppe's effective ones, with their weighted bond lengths. PET-MAD tried each compensating vacancy or guest anion on each site in turn, separately in each stress-free phase. The search for the tetragonal phase leans against forms in which Hf and Zr lose their eighth bond, and of two searches for a sevenfold phase, one that keeps it whole is preferred to one that half collapses. Two cells' levels are lined up by the mean electrostatic potential at their O atoms. There is no vibrational, surface or interface energy.", "known_errors": ["The checks against measurements give mean differences, for r²SCAN+rVV10 unless another method is named. Our marks were set beforehand. A value's is in brackets, and changes between compositions or stresses have to be within 50% of their size, with 80% going the right way.", "The polar phase's lattice constants, against measured ones of HfO2 with Ce, Y or Zr and of ZrO2: 0.6% off on 16 values (mark 1%). This met our marks.", "The HSE06 gap, against a film of Hf0.5Zr0.5O2: 6% too high on 1 value (mark 10%). This met our marks.", "The tetragonal phase's energy over the monoclinic's at 0 K, against the heats of that change in hot HfO2 and ZrO2: 28% too high on 2 values (mark 30%); the change is 98% off. This missed our marks.", "Whether the dopants with which one lab found a high remanent polarisation (Y, La, Sr, Ba, Nd, Sm and Er) favour polar over monoclinic HfO2, at 6.25%, more than those with a low one (Al, Ga, In, Mg, Co and Ni): 42 of 42 pairs go the right way. This met our marks. The order within either group wasn't tested.", "Which way HfO2's phases move with more Y, Sr, Ba, Mg or Ce, against experiment: 5 of 6 go the right way. This met our marks. The wrong one is Mg's.", "Other dopants weren't checked, nor the effects of vacancies or strain.", "VASP's r²SCAN+rVV10 differs by 6% on 23 energies (of 36 meV per formula unit on average).", "In undoped crystals, on 33 energies (of 47 meV per formula unit on average), the differences from the RPA are 6% for r²SCAN+rVV10, 33% for r²SCAN, 13% for PBEsol, 35% for LDA and 50% for HSE06.", "A doped cell's stress-free phases are searched twice, the second time harder. So a lower form may remain.", "Another quasi-random arrangement of the dopants changed 84 energies between phases by 24% on average, and 28 meV per formula unit at most."], "energy_over_the_polar_phase_meV_per_formula_unit": {"monoclinic (P2₁/c)": {"r²SCAN+rVV10": -27.4, "r²SCAN": -43.8, "PBEsol": -46.1, "LDA": -31.3, "HSE06": -57.5, "methods_agree_on_the_sign": "yes"}, "antipolar orthorhombic (Pbca)": {"r²SCAN+rVV10": -11.0, "r²SCAN": -7.6, "PBEsol": -8.8, "LDA": -9.3, "HSE06": -4.8, "methods_agree_on_the_sign": "yes"}, "tetragonal (P4₂/nmc)": {"r²SCAN+rVV10": -6.2, "r²SCAN": 0.5, "PBEsol": -5.5, "LDA": -25.0, "HSE06": 1.5, "methods_agree_on_the_sign": "too close to tell"}}, "lowest_of_these": {"r²SCAN+rVV10": "monoclinic", "r²SCAN": "monoclinic", "PBEsol": "monoclinic", "LDA": "monoclinic", "HSE06": "monoclinic"}, "changes": {"from": "ZrO2 with Y on 6.25% of the cation sites and compensating vacancies on 1.56% of the O sites, stress-free", "the polar phase's own energy, in meV per formula unit": {"r²SCAN+rVV10": 1.2, "r²SCAN": 1.2, "PBEsol": 1.5, "LDA": 0.7, "HSE06": 0.6, "methods_agree_on_the_sign": "too close to tell"}, "the monoclinic (P2₁/c) phase's energy over the polar phase's, in meV per formula unit": {"r²SCAN+rVV10": -2.1, "r²SCAN": -1.5, "PBEsol": -2.3, "LDA": -2.1, "HSE06": -0.6, "methods_agree_on_the_sign": "too close to tell"}, "the antipolar orthorhombic (Pbca) phase's energy over the polar phase's, in meV per formula unit": {"r²SCAN+rVV10": -2.3, "r²SCAN": -2.4, "PBEsol": -2.3, "LDA": -1.0, "HSE06": -2.1, "methods_agree_on_the_sign": "too close to tell"}, "the tetragonal (P4₂/nmc) phase's energy over the polar phase's, in meV per formula unit": {"r²SCAN+rVV10": -3.4, "r²SCAN": -3.4, "PBEsol": -3.1, "LDA": -2.1, "HSE06": -2.9, "methods_agree_on_the_sign": "yes"}, "the polar phase's gap, in eV": {"r²SCAN+rVV10": 0.34, "r²SCAN": 0.29, "PBEsol": 0.27, "LDA": 0.3, "HSE06": 0.35, "methods_agree_on_the_sign": "yes"}, "the polar phase's last filled and first empty levels, in eV": {"HSE06": [-0.01, 0.33]}}, "phases": {"polar orthorhombic (Pca2₁)": {"search": "PET-MAD relaxed 91 starts, of which 91 kept this phase, and r²SCAN+rVV10 refined 18.", "r²SCAN+rVV10": {"a_b_c_A": [5.267, 5.088, 5.114], "volume_per_cation_site_A3": 34.26, "by_element": {"Y": {"coordination": 6.9, "bond_A": 2.293, "bader_charge_e": 2.26}, "Zr": {"coordination": 6.6, "bond_A": 2.143, "bader_charge_e": 2.69}, "O": {"coordination": 3.4, "bond_A": 2.149, "bader_charge_e": -1.35}}, "mean_anion_shifts_from_fluorite_A": {"tetragonal_along_a": 0.323, "polar_along_c": 0.245, "antipolar_along_c": 0.232}, "rms_shift_from_the_pure_phase_A": 0.16}, "r²SCAN": {"a_b_c_A": [5.282, 5.098, 5.127]}, "PBEsol": {"a_b_c_A": [5.252, 5.077, 5.101]}, "LDA": {"a_b_c_A": [5.204, 5.043, 5.063]}, "gap_eV": {"r²SCAN+rVV10": 4.07, "r²SCAN": 4.1, "PBEsol": 3.61, "LDA": 3.61, "HSE06": 5.18}, "lowest_sites_found": [{"what": "anion vacancy", "bonded_sites": ["Zr", "Zr", "Zr"], "nearest_dopant_A": 4.2}]}, "monoclinic (P2₁/c)": {"search": "PET-MAD relaxed 91 starts, of which 91 kept this phase, and r²SCAN+rVV10 refined 15.", "r²SCAN+rVV10": {"a_b_c_A": [5.322, 5.165, 5.233], "angles_deg": [90.0, 90.0, 99.3], "volume_per_cation_site_A3": 35.48, "by_element": {"Y": {"coordination": 6.3, "bond_A": 2.244, "bader_charge_e": 2.24}, "Zr": {"coordination": 6.6, "bond_A": 2.14, "bader_charge_e": 2.68}, "O": {"coordination": 3.4, "bond_A": 2.146, "bader_charge_e": -1.35}}}, "r²SCAN": {"a_b_c_A": [5.351, 5.185, 5.232], "angles_deg": [90.0, 90.0, 99.5]}, "PBEsol": {"a_b_c_A": [5.321, 5.162, 5.215], "angles_deg": [90.0, 90.0, 99.7]}, "LDA": {"a_b_c_A": [5.262, 5.117, 5.187], "angles_deg": [90.0, 90.0, 99.6]}, "gap_eV": {"r²SCAN+rVV10": 3.95, "r²SCAN": 3.99, "PBEsol": 3.54, "LDA": 3.5, "HSE06": 5.06}, "last_filled_and_first_empty_levels'_shifts_from_the_polar_phase_eV": {"HSE06": [0.02, -0.1]}, "lowest_sites_found": [{"what": "anion vacancy", "bonded_sites": ["Y", "Zr", "Zr"], "nearest_dopant_A": 2.1}]}, "antipolar orthorhombic (Pbca)": {"search": "PET-MAD relaxed 91 starts, of which 91 kept this phase, and r²SCAN+rVV10 refined 13.", "r²SCAN+rVV10": {"a_b_c_A": [5.274, 5.049, 5.113], "volume_per_cation_site_A3": 34.04, "by_element": {"Y": {"coordination": 6.4, "bond_A": 2.262, "bader_charge_e": 2.24}, "Zr": {"coordination": 6.7, "bond_A": 2.146, "bader_charge_e": 2.69}, "O": {"coordination": 3.4, "bond_A": 2.149, "bader_charge_e": -1.35}}}, "r²SCAN": {"a_b_c_A": [5.283, 5.063, 5.128]}, "PBEsol": {"a_b_c_A": [5.26, 5.038, 5.101]}, "LDA": {"a_b_c_A": [5.221, 5.003, 5.06]}, "gap_eV": {"r²SCAN+rVV10": 3.97, "r²SCAN": 4.07, "PBEsol": 3.55, "LDA": 3.49, "HSE06": 5.09}, "last_filled_and_first_empty_levels'_shifts_from_the_polar_phase_eV": {"HSE06": [-0.11, -0.2]}, "lowest_sites_found": [{"what": "anion vacancy", "bonded_sites": ["Y", "Zr", "Zr"], "nearest_dopant_A": 2.0}]}, "tetragonal (P4₂/nmc)": {"search": "PET-MAD relaxed 91 starts, of which 91 kept this phase, and r²SCAN+rVV10 refined 14.", "r²SCAN+rVV10": {"a_b_c_A": [5.183, 5.099, 5.099], "volume_per_cation_site_A3": 33.69, "by_element": {"Y": {"coordination": 7.6, "bond_A": 2.316, "bader_charge_e": 2.26}, "Zr": {"coordination": 6.8, "bond_A": 2.159, "bader_charge_e": 2.7}, "O": {"coordination": 3.4, "bond_A": 2.166, "bader_charge_e": -1.35}}, "rms_shift_from_the_pure_phase_A": 0.11, "share_of_Hf_and_Zr_with_eight_bonds_of_those_that_vacancies_allow": 0.99}, "r²SCAN": {"a_b_c_A": [5.207, 5.11, 5.11]}, "PBEsol": {"a_b_c_A": [5.162, 5.086, 5.086]}, "LDA": {"a_b_c_A": [5.1, 5.047, 5.047]}, "gap_eV": {"r²SCAN+rVV10": 4.39, "r²SCAN": 4.42, "PBEsol": 3.81, "LDA": 3.76, "HSE06": 5.52}, "last_filled_and_first_empty_levels'_shifts_from_the_polar_phase_eV": {"HSE06": [-0.03, 0.31]}, "lowest_sites_found": [{"what": "anion vacancy", "bonded_sites": ["Zr", "Zr", "Zr", "Zr"], "nearest_dopant_A": 4.0}]}, "non-polar orthorhombic (Pbcn)": {"search": "PET-MAD relaxed 155 starts, of which 13 kept this phase, and r²SCAN+rVV10 refined 2.", "not_found": "In r²SCAN+rVV10 it relaxed to a structure nearer to the tetragonal phase. It ended 0.08 Å rms from the pure tetragonal phase, with 0 atoms over 0.7 Å from its sites, and 4% of the way to the antipolar phase. That end lies at +6.1 meV per formula unit from the polar phase."}}, "r²SCAN+rVV10_structure_of_the_polar_phase": {"cell_A": [[10.533, 0.0, 0.0], [0.0, 10.176, 0.0], [0.0, 0.0, 10.228]], "fractional_positions": {"Y": "0.0118 0.0063 0.0042; 0.9984 0.2485 0.2505", "Zr": "0.0152 0.0068 0.5018; 0.9858 0.2411 0.7467; 0.9920 0.5100 0.0076; 0.0123 0.5085 0.5010; 0.9846 0.7451 0.2553; 0.9829 0.7408 0.7542; 0.2389 0.0001 0.2582; 0.2351 0.0077 0.7508; 0.2659 0.2323 0.0178; 0.2637 0.2388 0.4960; 0.2369 0.5083 0.2426; 0.2412 0.5148 0.7354; 0.2624 0.7393 0.0002; 0.2683 0.7404 0.4962; 0.5159 0.0080 0.9988; 0.5169 0.0075 0.4998; 0.4911 0.2428 0.2526; 0.4798 0.2421 0.7501; 0.5134 0.5068 0.9963; 0.5168 0.5060 0.4962; 0.4871 0.7420 0.2465; 0.4845 0.7443 0.7499; 0.7386 0.0137 0.2483; 0.7345 0.0114 0.7478; 0.7679 0.2424 0.9983; 0.7665 0.2401 0.4988; 0.7339 0.5108 0.2481; 0.7320 0.5046 0.7483; 0.7614 0.7461 0.9993; 0.7645 0.7427 0.5024", "O": "0.1467 0.1275 0.1337; 0.1228 0.1335 0.3836; 0.1349 0.1403 0.6275; 0.1244 0.1639 0.8782; 0.1152 0.3876 0.1044; 0.1696 0.3951 0.4011; 0.0748 0.4065 0.6727; 0.1282 0.6422 0.1265; 0.1168 0.6373 0.3747; 0.1375 0.6456 0.6239; 0.1121 0.6059 0.8752; 0.0722 0.9039 0.1939; 0.1832 0.9034 0.4347; 0.0649 0.9086 0.6835; 0.1837 0.8965 0.9178; 0.3892 0.1076 0.1276; 0.3702 0.1052 0.3779; 0.3845 0.1080 0.6272; 0.3662 0.1042 0.8801; 0.3314 0.3410 0.1837; 0.4299 0.3411 0.4292; 0.3151 0.3440 0.6699; 0.4009 0.3558 0.9187; 0.3836 0.6036 0.1219; 0.3665 0.6035 0.3714; 0.3856 0.6073 0.6217; 0.3590 0.6103 0.8710; 0.3192 0.8369 0.1748; 0.4327 0.8417 0.4229; 0.3197 0.8430 0.6743; 0.4345 0.8396 0.9293; 0.6348 0.1476 0.1253; 0.6181 0.1413 0.3769; 0.6330 0.1439 0.6256; 0.6110 0.1451 0.8752; 0.5741 0.4062 0.1704; 0.6773 0.4033 0.4179; 0.5641 0.4066 0.6742; 0.6697 0.4022 0.9203; 0.6325 0.6432 0.1244; 0.6151 0.6440 0.3749; 0.6345 0.6408 0.6250; 0.6092 0.6425 0.8755; 0.5694 0.9092 0.1770; 0.6834 0.9082 0.4302; 0.5680 0.9083 0.6777; 0.6846 0.9129 0.9266; 0.8749 0.1167 0.1266; 0.8674 0.1048 0.3787; 0.8838 0.1058 0.6248; 0.8618 0.1133 0.8702; 0.8387 0.3711 0.1520; 0.9249 0.3481 0.4324; 0.8166 0.3420 0.6735; 0.9306 0.3486 0.9113; 0.8807 0.6179 0.1296; 0.8631 0.6062 0.3781; 0.8861 0.6060 0.6286; 0.8520 0.6038 0.8774; 0.8199 0.8484 0.1761; 0.9334 0.8378 0.4344; 0.8171 0.8403 0.6817; 0.9333 0.8234 0.9288"}}, "run_times": ["one phase's search with PET-MAD, and its r²SCAN+rVV10 relaxations in our DFT code, 5 runs (95 atoms): 563 to 925 s each on 4 vCPUs (AMD EPYC).", "one phase's search with PET-MAD, and its r²SCAN+rVV10 relaxations in our DFT code, 5 runs (95 atoms): 975 to 1,523 s each on 8 vCPUs (AMD EPYC, Intel Xeon).", "tighter r²SCAN+rVV10 relaxations of the phases in our DFT code, 4 runs (95 atoms): 57 to 143 s each on 8 vCPUs (Intel Xeon).", "r²SCAN+rVV10 single points in our DFT code, with a search for lower electronic states and Bader charges (95 atoms): 2,205 s on 8 vCPUs (Intel Xeon).", "the phases, bands and saddle relaxed again in r²SCAN, in our DFT code, with steps from PET-MAD (95 atoms): 1,431 s on 8 vCPUs (Intel Xeon).", "tighter r²SCAN relaxations of the phases in our DFT code (95 atoms): 151 s on 8 vCPUs (AMD EPYC).", "r²SCAN single points in our DFT code, with a search for lower electronic states (95 atoms): 492 s on 8 vCPUs (AMD EPYC).", "the phases, bands and saddle relaxed again in PBEsol, in our DFT code, with steps from PET-MAD (95 atoms): 734 s on 8 vCPUs (AMD EPYC).", "tighter PBEsol relaxations of the phases in our DFT code (95 atoms): 250 s on 8 vCPUs (Intel Xeon).", "PBEsol single points in our DFT code, with a search for lower electronic states (95 atoms): 204 s on 8 vCPUs (Intel Xeon).", "the phases, bands and saddle relaxed again in LDA, in our DFT code, with steps from PET-MAD (95 atoms): 1,586 s on 8 vCPUs (Intel Xeon).", "tighter LDA relaxations of the phases in our DFT code (95 atoms): 183 s on 8 vCPUs (AMD EPYC).", "LDA single points in our DFT code, with a search for lower electronic states (95 atoms): 109 s on 8 vCPUs (AMD EPYC).", "HSE06 single points in our DFT code, with a search for lower electronic states (95 atoms): 1,786 s on 16 vCPUs (AMD EPYC)."]}